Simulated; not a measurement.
{"formula": "Hf3TiIn", "space_group": "Cmcm", "property": "orbital make-up of the electronic states", "method": {"name": "r²SCAN, with Löwdin's projections of the states", "program": "our DFT code", "known_error": "In our tests on 61 crystals, our DFT code and VASP agreed within 0.05 eV on a centre and 1 point on a share nine times in ten, but another choice of orbitals often changes a share by 10 to 60% of itself, and typically moves a centre by 0.1 eV, or by 0.3 for an early metal's d and 0.7 for a metal's p."}, "notes": ["Our DFT code projects the states on free atoms' orbitals, made orthogonal by Löwdin's method, and our own script averages over energy, so counts and shares are approximate.", "A shell's centre is the mean energy of the middle 80% of its filled states, over all its element's atoms, and its marks are the means around their 10% and 90% points. Its count includes its share of the bonds, so a formally empty shell has one too.", "Energies are from the Fermi level, and states are counted down to −17 eV. A shell may have gaps between its marks, so its centre is a mean and needn't be a level. Weight in a distant band can pull a mark far out, and the centre too.", "Densities of states are of both spins, and are converged to about 5%, except beside narrow peaks and in dips. Those at the Fermi level are averaged over about 0.1 eV, so beside a steep edge they take in its tail.", "The rest of the states lies in shells that aren't named, such as most elements' outer s, or in no orbital, as between the atoms. Most metals' empty p shells aren't projected on, so their neighbours' counts and shares take in part of that weight.", "These states are calculated without spin–orbit coupling, which would split Hf 5d and In 5p."], "structure": {"cell": {"a": 4.16, "b": 22.954, "c": 4.395}, "sites": [["Hf", "4c", 0, 0.0501, 0.25], ["Hf", "4c", 0, 0.6585, 0.25], ["Hf", "4c", 0, 0.8443, 0.25], ["Ti", "4c", 0, 0.2524, 0.25], ["In", "4c", 0, 0.4445, 0.25]], "relaxed_in": "r²SCAN", "starting_structure": "a calculated one from the Alexandria database"}, "values": {"filled_shells": {"Hf 5d": {"electrons_per_atom": 3.1, "centre_eV": -1.53, "lower_mark_eV": -3.9, "upper_mark_eV": -0.3}, "Ti 3d": {"electrons_per_atom": 2.8, "centre_eV": -1.18, "lower_mark_eV": -2.6, "upper_mark_eV": -0.2}, "In 5s": {"electrons_per_atom": 1.1, "centre_eV": -6.18, "lower_mark_eV": -8.1, "upper_mark_eV": -3.1}, "In 5p": {"electrons_per_atom": 2.4, "centre_eV": -2.56, "lower_mark_eV": -5.8, "upper_mark_eV": -0.6}}, "states_at_the_fermi_level_per_eV_per_atom": 0.86, "mean_states_per_eV_per_atom_in_ranges_from_the_fermi_level": {"−1.5 to 0 eV": 1.13, "−0.3 to 0 eV": 0.98, "0 to 0.3 eV": 0.76, "0 to 1.5 eV": 0.94}, "shares_at_the_fermi_level_percent": {"Hf 5d": 61, "Ti 3d": 21, "In 5p": 6, "In 5s": 1, "the rest": 12}, "states_at_the_fermi_level_per_eV_per_atom_of_its_element": {"Hf 5d": 0.87, "Ti 3d": 0.89, "In 5s": 0.026, "In 5p": 0.27}}, "ground_state": {"method": "r²SCAN", "program": "our DFT code", "energy_above_hull_meV_per_atom": 56, "magnetic_order": "none"}, "notes_on_the_results": {"notes": ["Within 1.5 eV of the Fermi level the density of states, per eV and atom and averaged over about 0.1 eV, is highest (1.35) at −1.30 eV. Within 1.5 eV of the Fermi level it is lowest (0.71) at +0.15 eV."]}, "run_times": {"this_property": ["Our DFT code, r²SCAN single point with density of states (10 atoms, 648 k-points, 3,840-point k-mesh for the density of states): 2.5 min on 16 vCPUs (Intel Xeon)."]}}